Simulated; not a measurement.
{"material": "TiRh", "space_group": "Pm-3m (221)", "method": "Plane-wave PAW DFT in our DFT code, on a perfect, fully ordered crystal, which may really be disordered, or stable only at another pressure or temperature. The main method, r²SCAN, relaxed it at 0 K within its space group, and searched its primitive cell for a lower electronic or magnetic state. Its Fermi surface is in r²SCAN, PBEsol, LAK (the meta-GGA of Lebeda, Aschebrock and Kümmel), HSE06 and r²SCAN with spin–orbit coupling, all from that structure and any moments, with no further search. Spin–orbit coupling is left out unless it's named. The interpolated bands were cut into sheets at a row of energies, for a thermal mean at 295 K, and Chambers's formula was summed over the electrons' semiclassical orbits on them, without magnetic breakdown. Except in any section on phonons, the scattering isn't calculated. Every state is assumed to have either the same mean free path λ or the same relaxation time, whose size then cancels from the weak-field Hall coefficient. In r²SCAN with spin–orbit coupling the sheets are the program's coarser ones, since the run with the usual ones failed. The Hall tensors for assumed scattering in r²SCAN with spin–orbit coupling, at 295 K, and any bands' parts of them, come instead from further runs, in which our own code summed the weak-field limit of Chambers's formula over the sheets' triangles, with no orbits. Those sheets were cut at the usual accuracy, though in r²SCAN with spin–orbit coupling without the program's optional refinement.", "definitions": "The Hall tensor R is that of E = (R B) × J, and is negative for electrons. Its mean is a third of its trace. The Hall density is 1/|eR|, from that mean, and counts the carriers only for a single round pocket. ρλ is the resistivity times an equal path, and its mean is that of the mean conductivity. The Hall mobility is the size of the mean R over the mean resistivity, so in an anisotropic metal it mixes directions. It's left out where the anisotropy is extreme, or puts it above the mobility for every choice of axes. The ballistic conductance is per area of the named plane. x lies along a, y in the plane of a and b, and z at right angles to both.", "tests": "Our tests, as shares of a Hall tensor's largest component (or of 0.5e-10 m³/C, if that is more), for assumed scattering: in the main method, finer meshes and sheets moved about 4,000 metals' tensors at 0 K by a median 0.3%, about one in 100 by over 10%, and the worst by 56%. Our own sum over the triangles stands in for the orbits where the usual sheets failed, where ρλ differs over tenfold between directions, or where the tensors at 0 and 295 K lie very far apart. In PBEsol, VASP with BoltzTraP2 repeated 131 cells of up to 8 atoms within a median 2.5% for equal paths and 5% for equal times, though a tenth were over about 20% off, and the worst 73%. The finer settings moved the mean transverse magnetoresistance at 100 T nm by a median 0.3% of itself and up to 20%, where it's over 0.001%. HSE06's k-mesh is twice as coarse as the others', and neither it nor the phonons' meshes were tested.", "lab_check": "Our Hall coefficients missed their lab check, which was fixed beforehand for equal paths. In 15 nonmagnetic compounds at room temperature, two of them silicides and none an aluminide, the main method's differed from the measured ones by a median 59%, with one sign wrong, and 5 of 14 elements' signs were wrong too. For equal times the compounds' differed by 57%, with no sign wrong. With the phonons' own scattering they differed by 39%, with no sign wrong, in the 14 that gave a value. Most of the measurements are of films or were read off figures, and three doubtful ones were left out. Other studies of three of our worst misses, which we looked for only afterwards, differ from those used by up to tenfold and lie nearer to ours, so these figures may overstate our errors up to twofold.", "series": ["The Rh–Ti system: Hall coefficients", "Crystals in Pm-3m with 1 Rh and 1 X in the primitive cell: Hall coefficients", "Crystals in Pm-3m with 1 Ti and 1 X in the primitive cell: Hall coefficients"], "doubts": ["Some of these results are doubtful; see the notes after them."], "with_the_phonons'_scattering": {"method": "The linearised Boltzmann equation was solved at 295 K, at each functional's own 0 K lattice and without spin–orbit coupling, with harmonic phonons and their couplings from density-functional perturbation theory. It leaves out thermal expansion, anharmonicity, defects and all other scattering. The mean free path is ρλ over the resistivity, averaged over three axes.", "no_result": {"r²SCAN": "Its harmonic phonons have imaginary modes, of up to 11i meV, beside which the scattering has no converged value.", "PBEsol": "Its harmonic phonons have imaginary modes, of up to 12i meV, beside which the scattering has no converged value.", "RPBE": "Its harmonic phonons have imaginary modes, of up to 10i meV, beside which the scattering has no converged value."}}, "Hall_coefficient_at_295_K_for_assumed_scattering_1e-10_m3_C": {"r²SCAN": {"equal_mean_free_paths": -0.996, "equal_relaxation_times": -0.736}, "PBEsol": {"equal_mean_free_paths": -1.05, "equal_relaxation_times": -0.875}, "LAK": {"equal_mean_free_paths": -0.916, "equal_relaxation_times": -0.521}, "HSE06": {"equal_mean_free_paths": -0.884, "equal_relaxation_times": -0.406}, "r²SCAN with spin–orbit coupling": {"equal_mean_free_paths": -0.921, "equal_relaxation_times": -0.669}}, "its_mean_for_equal_paths": {"sign": "All 5 methods with a value have it negative, though they share that assumption.", "range_across_methods_1e-10_m3_C": 0.166, "as_percent_of_their_mean_size": 17.0}, "from_that_mean": {"r²SCAN": {"sign": "as of electrons", "Hall_density_1e22_per_cm3": 6.27, "Hall_density_per_atom": 0.925, "Hall_mobility_for_each_nm_of_path_cm2_V_s": 1.86}, "PBEsol": {"sign": "as of electrons", "Hall_density_1e22_per_cm3": 5.94, "Hall_density_per_atom": 0.877, "Hall_mobility_for_each_nm_of_path_cm2_V_s": 1.97}, "LAK": {"sign": "as of electrons", "Hall_density_1e22_per_cm3": 6.81, "Hall_density_per_atom": 1.01, "Hall_mobility_for_each_nm_of_path_cm2_V_s": 1.69}, "HSE06": {"sign": "as of electrons", "Hall_density_1e22_per_cm3": 7.06, "Hall_density_per_atom": 1.04, "Hall_mobility_for_each_nm_of_path_cm2_V_s": 1.58}, "r²SCAN with spin–orbit coupling": {"sign": "as of electrons", "Hall_density_1e22_per_cm3": 6.78, "Hall_density_per_atom": 1.0, "Hall_mobility_for_each_nm_of_path_cm2_V_s": 1.68}}, "by_band_in_r²SCAN_for_equal_paths": {"about": "The bands near the Fermi level, upwards in energy, but for those with next to no part. Two that a screw axis sticks together on a face of the zone count as one.", "bands": [{"percent_of_the_conductivity": 0.1, "part_of_the_mean_Hall_coefficient_1e-10_m3_C": 0.011}, {"percent_of_the_conductivity": 75.6, "part_of_the_mean_Hall_coefficient_1e-10_m3_C": -0.071}, {"percent_of_the_conductivity": 24.3, "part_of_the_mean_Hall_coefficient_1e-10_m3_C": -0.935}]}, "magnetoresistance": {"about": "The rise of the resistivity in a field, in % and to no finer than 0.001, for equal paths. It depends only on the field times the path. A mean is over fields and currents along x, y and z. These values have no lab check.", "transverse_mean": {"r²SCAN": {"100 T nm": 0.85, "1000 T nm": 23.0}, "PBEsol": {"100 T nm": 0.84, "1000 T nm": 23.0}, "LAK": {"100 T nm": 0.89, "1000 T nm": 23.0}, "HSE06": {"100 T nm": 0.93, "1000 T nm": 23.0}, "r²SCAN with spin–orbit coupling": {"100 T nm": 0.68, "1000 T nm": 22.0}}, "longitudinal_mean": {"r²SCAN": {"100 T nm": 0.36, "1000 T nm": 9.4}, "PBEsol": {"100 T nm": 0.36, "1000 T nm": 9.6}, "LAK": {"100 T nm": 0.35, "1000 T nm": 9.0}, "HSE06": {"100 T nm": 0.36, "1000 T nm": 9.2}, "r²SCAN with spin–orbit coupling": {"100 T nm": 0.26, "1000 T nm": 8.7}}}, "Fermi_surface": {"r²SCAN": {"rho_lambda_1e-16_ohm_m2": 5.36, "mean_speed_1e5_m_s": 4.22, "ballistic_conductance_1e15_S_m2": {"(001)": 1.38, "(110)": 1.4, "(111)": 1.42}}, "PBEsol": {"rho_lambda_1e-16_ohm_m2": 5.33, "mean_speed_1e5_m_s": 4.06, "ballistic_conductance_1e15_S_m2": {"(001)": 1.39, "(110)": 1.41, "(111)": 1.42}}, "LAK": {"rho_lambda_1e-16_ohm_m2": 5.42, "mean_speed_1e5_m_s": 4.24, "ballistic_conductance_1e15_S_m2": {"(001)": 1.36, "(110)": 1.38, "(111)": 1.4}}, "HSE06": {"rho_lambda_1e-16_ohm_m2": 5.61, "mean_speed_1e5_m_s": 4.97, "ballistic_conductance_1e15_S_m2": {"(001)": 1.31, "(110)": 1.34, "(111)": 1.36}}, "r²SCAN with spin–orbit coupling": {"rho_lambda_1e-16_ohm_m2": 5.49, "mean_speed_1e5_m_s": 4.12, "ballistic_conductance_1e15_S_m2": {"(001)": 1.35, "(110)": 1.36, "(111)": 1.38}}}, "at_0_K": {"Hall_coefficient_1e-10_m3_C": {"r²SCAN": {"equal_mean_free_paths": -1.0, "equal_relaxation_times": -0.734}}, "largest_change_of_a_component_with_finer_meshes_and_sheets_in_r²SCAN": {"equal_mean_free_paths": {"1e-10_m3_C": 0.002, "percent_of_the_largest_component": 0.2}, "equal_relaxation_times": {"1e-10_m3_C": 0.002, "percent_of_the_largest_component": 0.3}}}, "copper_calculated_likewise": {"Hall_coefficient_at_295_K_1e-10_m3_C": {"with_the_phonons'_scattering": {"r²SCAN": -0.399, "PBEsol": -0.389, "RPBE": -0.477}, "equal_mean_free_paths": {"r²SCAN": -0.357, "PBEsol": -0.358, "LAK": -0.35, "HSE06": -0.375}, "equal_relaxation_times": {"r²SCAN": -0.452, "PBEsol": -0.453, "LAK": -0.444, "HSE06": -0.472}}, "transverse_magnetoresistance_at_100_T_nm_percent": {"r²SCAN": 0.027, "PBEsol": 0.027, "LAK": 0.027, "HSE06": 0.028}}, "structure_in_r²SCAN": {"conventional_cell": {"lengths_A": [3.0909, 3.0909, 3.0909], "angles_deg": [90.0, 90.0, 90.0]}, "primitive_vectors_A": [[3.0909, 0.0, 0.0], [0.0, 3.0909, 0.0], [0.0, 0.0, 3.0909]], "fractional_sites": [["Ti", 0.0, 0.0, 0.0], ["Rh", 0.5, 0.5, 0.5]]}, "notes_on_the_results": {"doubts": ["In HSE06 the program warned of a possible lower state, with a gap or unpaired spins, though true metals can get that warning too. None was searched for.", "Its lattice has imaginary harmonic phonons at 295 K in r²SCAN, PBEsol and RPBE, of up to 12i meV. Whether the real crystal keeps this structure wasn't calculated. In r²SCAN, PBEsol and RPBE the program warned that its phonons hadn't converged with their meshes."]}, "run_times": ["r²SCAN relaxation of the crystal, with a search for lower electronic states, in our DFT code (2 atoms): 46 s on 32 vCPUs (Intel Xeon).", "r²SCAN Fermi sheets at 295 K, with their orbits in a magnetic field, in our DFT code (2 atoms): 783 s on 16 vCPUs (Intel Xeon).", "r²SCAN Fermi sheets at 0 K, with their orbits in a magnetic field, in our DFT code, 2 runs (2 atoms): 11 to 39 s each on 16 vCPUs (AMD EPYC, Intel Xeon).", "PBEsol Fermi sheets at 295 K, with their orbits in a magnetic field, in our DFT code (2 atoms): 202 s on 16 vCPUs (Intel Xeon).", "LAK Fermi sheets at 295 K, with their orbits in a magnetic field, in our DFT code (2 atoms): 160 s on 16 vCPUs (Intel Xeon).", "HSE06 Fermi sheets at 295 K, with their orbits in a magnetic field, in our DFT code (2 atoms): 103 s on 16 vCPUs (AMD EPYC).", "r²SCAN with spin–orbit coupling Fermi sheets at 295 K, with their orbits in a magnetic field, in our DFT code, in which at least one calculation stopped for want of memory: 23 s on 16 vCPUs (Intel Xeon).", "r²SCAN with spin–orbit coupling Fermi sheets at 295 K, with their orbits in a magnetic field, in our DFT code (2 atoms): 35 s on 16 vCPUs (Intel Xeon).", "r²SCAN phonons and their Hall coefficient, in our DFT code (2 atoms): 762 s on 32 vCPUs (Intel Xeon).", "PBEsol relaxation of the crystal, with a search for lower electronic states, in our DFT code (2 atoms): 16 s on 32 vCPUs (Intel Xeon).", "PBEsol phonons and their Hall coefficient, in our DFT code (2 atoms): 354 s on 32 vCPUs (Intel Xeon).", "RPBE relaxation of the crystal, with a search for lower electronic states, in our DFT code (2 atoms): 17 s on 32 vCPUs (Intel Xeon).", "RPBE phonons and their Hall coefficient, in our DFT code (2 atoms): 779 s on 32 vCPUs (Intel Xeon).", "r²SCAN with spin–orbit coupling Fermi sheets at 295 K, for the sum over their triangles, in our DFT code (2 atoms): 75 s on 16 vCPUs (Intel Xeon)."]}